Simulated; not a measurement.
{"formula": "Zr4C2P", "space_group": "Cmcm", "property": "electric field gradients and quadrupole couplings", "method": {"name": "r²SCAN", "program": "dft", "known_error": "In our tests on 74 crystals, 83 quadrupole couplings of various elements lay typically 10% from the measured ones, and within 25% four times in five, though small ones can be far off."}, "notes": ["The gradients are for atoms at rest. Vzz is the tensor's principal value of largest size. A coupling is the size of eQVzz/h, for the isotope's tabulated quadrupole moment Q (Stone, IAEA, INDC(NDS)-0833, 2021). A site's number counts its element's sites in the structure's order."], "caution": "Some of these results are doubtful; see the notes after them.", "structure": {"cell": {"a": 3.444, "b": 11.117, "c": 11.573}, "sites": [["Zr", "4a", 0, 0, 0], ["Zr", "4c", 0, 0.4337, 0.25], ["Zr", "8f", 0, 0.2667, 0.61], ["C", "8f", 0, 0.3635, 0.0631], ["P", "4c", 0, 0.1068, 0.25]], "relaxed_in": "r²SCAN", "starting_structure": "a calculated one from the Alexandria database"}, "values": {"sites": {"Zr1": {"Vzz_1e21_V_per_m2": 17.5, "asymmetry": 0.04, "Vzz_axis": "at 87° to its shortest bond (to C)", "isotope": "91Zr", "quadrupole_coupling_size_MHz": 74.5, "highest_NQR_line_MHz": 22.4}, "Zr2": {"Vzz_1e21_V_per_m2": 8.72, "asymmetry": 0.94, "Vzz_axis": "along b", "isotope": "91Zr", "quadrupole_coupling_size_MHz": 37.1, "highest_NQR_line_MHz": 9.9}, "Zr3": {"Vzz_1e21_V_per_m2": -4.76, "asymmetry": 0.45, "Vzz_axis": "towards a neighbouring C", "isotope": "91Zr", "quadrupole_coupling_size_MHz": 20.3, "highest_NQR_line_MHz": 5.86}, "C": {"Vzz_1e21_V_per_m2": -0.61, "asymmetry": 0.42}, "P": {"Vzz_1e21_V_per_m2": -3.32, "asymmetry": 0.98}}}, "ground_state": {"method": "r²SCAN", "program": "dft", "energy_above_hull_meV_per_atom": 28, "magnetic_order": "none"}, "notes_on_the_results": {"notes": ["At C and P, a coarser mesh of k-points may change the gradient by up to a quarter, or by 0.04 × 10²¹ V/m² where it is small.", "Where the asymmetry is near 1, Vzz's sign and axis say little."]}, "run_times": {"this_property": ["r²SCAN single point with electric field gradients, 2 runs (14 atoms): 11 s (450 k-points) and 13 s (900 k-points) on 16 vCPUs (AMD EPYC)."]}}